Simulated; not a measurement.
{"formula": "SrPd5Sn3", "space_group": "Cmcm", "property": "plasma frequency and Fermi velocity", "method": {"name": "r²SCAN", "program": "The DFT code and BoltzTraP2 26.3.1", "known_error": "In our tests on 28 metals, its plasma frequencies missed the measured ones by 13% in the median and were mostly too high, most of all in the magnets Fe and FeSn, at 1.7 and 2.6 times the measured."}, "notes": ["BoltzTraP2 interpolated the bands from 1776 irreducible k-points. The sums over the Fermi surface are at 300 K, without spin–orbit coupling. The plasma frequency is Drude's, unscreened. All electrons are taken to have one mean free path λ, which isn't calculated. Correlations that make electrons heavier are left out."], "values": {"plasma_frequency_eV": 3.31, "rms_fermi_velocity_1e5_m_per_s": 4.4, "resistivity_times_mean_free_path_1e-16_ohm_m2": 22.0, "lowest_plasma_frequency_eV": 2.88, "highest_plasma_frequency_eV": 3.96, "resistivity_times_mean_free_path_along_best_axis_1e-16_ohm_m2": 16.3, "resistivity_times_mean_free_path_along_worst_axis_1e-16_ohm_m2": 27.9}, "structure": {"cell": {"a": 4.146, "b": 13.761, "c": 13.379}, "sites": [["Sr", "4c", 0, 0.1631, 0.25], ["Pd", "4a", 0, 0, 0], ["Pd", "8f", 0, 0.1927, 0.5713], ["Pd", "8f", 0, 0.4558, 0.1438], ["Sn", "4c", 0, 0.8935, 0.25], ["Sn", "8f", 0, 0.3772, 0.5406]], "relaxed_in": "r²SCAN", "starting_structure": "a calculated one from the Alexandria database"}, "ground_state": {"method": "r²SCAN", "program": "dft", "energy_above_hull_meV_per_atom": 40, "magnetic_order": "none"}, "notes_on_the_results": {"notes": ["The plasma frequency is 3.96 eV along a, 2.97 along c and 2.88 along b, with a root mean square of 3.31. On their own k-mesh, these sums have 0.46 states per eV and atom at the Fermi level.", "The resistivity times λ is 16.3 × 10⁻¹⁶ Ω m² along a, 25.4 along c and 27.9 along b, with a harmonic mean of 22.0."]}, "run_times": {"this_property": ["r²SCAN single point with band energies, 12 runs (18 atoms, 180 k-points): from 28 s (bands at 50 k-points) to 2.6 min (bands at 320 k-points) on 16 vCPUs, summing to 20 min.", "BoltzTraP2, band interpolation and Boltzmann transport, 5 runs (18 atoms, 8 bands): from 3 s (50 irreducible k-points) to 15 s (1,776 irreducible k-points) on 4 vCPUs (AMD EPYC), summing to 30 s.", "Together these used 5.3 vCPU-hours."]}}